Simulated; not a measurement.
{"formula": "AlN", "space_group": "F-43m", "property": "relaxed structure and ground state", "method": {"name": "r²SCAN", "program": "dft", "in_general": "The crystal is relaxed with density functional theory in a plane-wave PAW code, using r²SCAN, a meta-GGA functional, with spin. DFT starts from a learned potential's guess (PET-MAD or PET-OMat) where that lies near the starting structure, and from the starting structure too where the guess goes far. A few collinear magnetic orders are tried wherever a moment survives, and the relaxation keeps the starting symmetry unless such an order lowers it. All this is at 0 K, for perfectly ordered crystals, without zero-point energy, spin–orbit coupling, a Hubbard U or long-range dispersion forces."}, "values": {"volume_Å3_per_atom": 10.43, "density_g_per_cm3": 3.26, "formation_energy_eV_per_atom": -1.607, "cohesive_energy_eV_per_atom": 5.8, "band_gap_eV": 3.94, "least_direct_gap_eV": 4.84, "magnetic_order": "none"}, "structure": {"cell": {"a": 4.37}, "sites": [["Al", "4a", 0, 0, 0], ["N", "4c", 0.25, 0.25, 0.25]], "relaxed_in": "r²SCAN", "starting_structure": "a calculated one from the Materials Cloud three-dimensional crystals database, as copied in the data set Massive Atomic Diversity", "before_relaxation": {"space_group": "F-43m", "cell": {"a": 4.378}, "sites": [["Al", "4a", 0, 0, 0], ["N", "4c", 0.25, 0.25, 0.25]]}}, "notes_on_the_results": {"notes": ["Relaxed AlN: space group F-43m, 2 atoms in the primitive cell, 10.43 Å³ per atom, 3.26 g/cm³", "Neighbours: Al has 4 N at 1.89 Å [AlN₄ tetrahedron]. N has 4 Al at 1.89 Å. The shortest Al–Al distance is 3.09 Å.", "Formation energy: −1.607 eV per atom, from fcc Al (space group Fm-3m) and N₂ molecules.", "Magnetism: no moments survive from a start with parallel spins.", "Band gap (r²SCAN): 3.94 eV, indirect, from Γ to X. The least direct gap is 4.84 eV, at Γ."]}, "run_times": {"this_calculation": ["r²SCAN single point, 2 runs (2 atoms): 2 s (12×12×12 k-mesh) and 3 s (432 k-points, spin-polarised) on 4 vCPUs.", "r²SCAN relaxation (2 atoms, 432 k-points, 4 steps): 4 s on 4 vCPUs (Intel Xeon).", "r²SCAN single point with band energies, 3 runs (2 atoms, 432 k-points): from 1 s (bands at 18 k-points) to 2 s (bands at 96 k-points) on 4 vCPUs, summing to 4 s.", "Together these used 52 vCPU-seconds."]}}